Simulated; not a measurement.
{"material": "amorphous B₀.₉Al₀.₁N₁ on GaN", "family": "amorphous insulators on GaN and silicon carbide", "design": {"channel": "GaN", "host": "B", "guest": "Al", "share": 0.1, "nitrogen": 1}, "what": "one periodic stack of amorphous B₀.₉Al₀.₁N₁ and GaN(0001), with two interfaces", "formula": "Al8Ga120B75H18N209", "method": "Quenched from the melt with the learned potential PET-MAD, and partly relaxed in r²SCAN with the channel's inner planes held. The barriers use this stack's line-up, HSE06 edges for the channel, and dielectric-dependent PBE0 edges for the vibrating glass. The channel is two mirrored halves, whose backs are capped with hydrogen and face each other across a gap.", "check_against_measurements": {"summary": "Barriers for holes were compared with 18 photoemission values from three groups, mostly of simple oxides on GaN. A change of insulator within one group's values was 0.63 eV off, against 1.03 eV for predicting no change, but among the metal oxides alone it was hardly better than predicting no change. Barriers for electrons failed the same check (1.6 eV off, no better than no change), and oxynitrides, the interface's own dipole and the other properties are unchecked.", "properties": {"barrier for holes": {"bar": "missed, with an error in a change of 0.63 eV, where 0.5 was allowed and predicting no change gives 1.03", "least_change_taken_as_resolved": "0.65 eV"}}, "failed": {"barrier for electrons": "an error in a change of 1.63 eV, against a bar of 0.50 and 1.60 for predicting no change"}}, "known_limit": "Against 12 measured cases on GaN and SiC, ten of this method's conduction edges were within about 0.8 eV, as often high as low. MgO's was about 3 eV too low, and that of an oxide of Al and Ti 1.5 eV too high. So a change in the barrier for electrons between insulators was no better than predicting none.", "caveats": ["By our own rule, a cell is partly crystallised if its cations' strongest Bragg peak is over half a perfect crystal's. Glassy ones have 0.15 to 0.4 of it, and some lie between.", "The hybrid's gaps of these glasses can miss those of real films by about 2 eV either way. Silica's is 9.9 eV against a measured 8.9 (Afanas'ev and Stesmans, 2000), and MgO's barriers on GaN are 2.3 eV for holes and 0.1 for electrons, against a measured 1.2 and 2.8 (Supardan and colleagues, 2019)."], "quench_ps": 13.8, "partly_crystallised": false, "strongest_bragg_peak_of_the_cations": 0.202, "barriers_ev": {"electrons": null, "holes": null}, "r2scan_gap_at_one_k_point_ev": 0.02, "largest_force_left_ev_angstrom": 0.392, "structure_from_learned_potential": {"lattice_angstrom": [[9.567, 5.524, 0.0], [-9.567, 5.524, 0.0], [0.0, 0.0, 48.915]], "sites_fractional": [["Ga", 0.0062, 0.504, 0.5723], ["Ga", 0.1681, 0.8269, 0.5733], ["Ga", 0.0025, 0.0003, 0.5702], ["Ga", 0.1748, 0.3394, 0.5709], ["Ga", 0.3274, 0.6653, 0.5741], ["Ga", 0.3452, 0.1772, 0.5749], ["Ga", 0.5133, 0.5087, 0.5721], ["Ga", 0.6616, 0.843, 0.5732], ["Ga", 0.495, 0.0002, 0.5719], ["Ga", 0.6712, 0.3404, 0.5703], ["Ga", 0.8346, 0.6644, 0.5726], ["Ga", 0.8291, 0.1688, 0.5744], ["N", 0.1669, 0.6653, 0.5585], ["N", 0.3289, 0.0037, 0.5611], ["N", 0.1717, 0.1693, 0.5621], ["N", 0.3419, 0.5048, 0.5608], ["N", 0.492, 0.8315, 0.5597], ["N", 0.5046, 0.3397, 0.5591], ["N", 0.674, 0.679, 0.5613], ["N", 0.8378, 0.0062, 0.5612], ["N", 0.6664, 0.1687, 0.5599], ["N", 0.8392, 0.5041, 0.5583], ["N", 0.0017, 0.8328, 0.5612], ["N", 0.0034, 0.3327, 0.5612], ["Ga", 0.1669, 0.6665, 0.5194], ["Ga", 0.3327, 0.0005, 0.5206], ["Ga", 0.1684, 0.1673, 0.52], ["Ga", 0.3352, 0.5021, 0.52], ["Ga", 0.4982, 0.8326, 0.52], ["Ga", 0.5001, 0.3337, 0.5194], ["Ga", 0.6678, 0.6685, 0.5203], ["Ga", 0.8331, 0.0009, 0.5201], ["Ga", 0.6666, 0.1666, 0.5198], ["Ga", 0.8344, 0.5006, 0.5191], ["Ga", 0.0005, 0.8322, 0.52], ["Ga", 0.9996, 0.3332, 0.5202], ["N", 0.0, 0.5, 0.5074], ["N", 0.1667, 0.8333, 0.5074], ["N", 0.0, 0.0, 0.5074], ["N", 0.1667, 0.3333, 0.5074], ["N", 0.3333, 0.6667, 0.5074], ["N", 0.3333, 0.1667, 0.5074], ["N", 0.5, 0.5, 0.5074], ["N", 0.6667, 0.8333, 0.5074], ["N", 0.5, 0.0, 0.5074], ["N", 0.6667, 0.3333, 0.5074], ["N", 0.8333, 0.6667, 0.5074], ["N", 0.8333, 0.1667, 0.5074], ["Ga", 0.0, 0.5, 0.4674], ["Ga", 0.1667, 0.8333, 0.4674], ["Ga", 0.0, 0.0, 0.4674], ["Ga", 0.1667, 0.3333, 0.4674], ["Ga", 0.3333, 0.6667, 0.4674], ["Ga", 0.3333, 0.1667, 0.4674], ["Ga", 0.5, 0.5, 0.4674], ["Ga", 0.6667, 0.8333, 0.4674], ["Ga", 0.5, 0.0, 0.4674], ["Ga", 0.6667, 0.3333, 0.4674], ["Ga", 0.8333, 0.6667, 0.4674], ["Ga", 0.8333, 0.1667, 0.4674], ["N", 0.1667, 0.6667, 0.4543], ["N", 0.3333, 1.0, 0.4543], ["N", 0.1667, 0.1667, 0.4543], ["N", 0.3333, 0.5, 0.4543], ["N", 0.5, 0.8333, 0.4543], ["N", 0.5, 0.3333, 0.4543], ["N", 0.6667, 0.6667, 0.4543], ["N", 0.8333, 1.0, 0.4543], ["N", 0.6667, 0.1667, 0.4543], ["N", 0.8333, 0.5, 0.4543], ["N", 0.0, 0.8333, 0.4543], ["N", 1.0, 0.3333, 0.4543], ["Ga", 0.1667, 0.6667, 0.4143], ["Ga", 0.3333, 1.0, 0.4143], ["Ga", 0.1667, 0.1667, 0.4143], ["Ga", 0.3333, 0.5, 0.4143], ["Ga", 0.5, 0.8333, 0.4143], ["Ga", 0.5, 0.3333, 0.4143], ["Ga", 0.6667, 0.6667, 0.4143], ["Ga", 0.8333, 1.0, 0.4143], ["Ga", 0.6667, 0.1667, 0.4143], ["Ga", 0.8333, 0.5, 0.4143], ["Ga", 0.0, 0.8333, 0.4143], ["Ga", 1.0, 0.3333, 0.4143], ["N", 0.0, 0.5, 0.4012], ["N", 0.1667, 0.8333, 0.4012], ["N", 0.0, 0.0, 0.4012], ["N", 0.1667, 0.3333, 0.4012], ["N", 0.3333, 0.6667, 0.4012], ["N", 0.3333, 0.1667, 0.4012], ["N", 0.5, 0.5, 0.4012], ["N", 0.6667, 0.8333, 0.4012], ["N", 0.5, 0.0, 0.4012], ["N", 0.6667, 0.3333, 0.4012], ["N", 0.8333, 0.6667, 0.4012], ["N", 0.8333, 0.1667, 0.4012], ["Ga", 0.0, 0.5, 0.3612], ["Ga", 0.1667, 0.8333, 0.3612], ["Ga", 0.0, 0.0, 0.3612], ["Ga", 0.1667, 0.3333, 0.3612], ["Ga", 0.3333, 0.6667, 0.3612], ["Ga", 0.3333, 0.1667, 0.3612], ["Ga", 0.5, 0.5, 0.3612], ["Ga", 0.6667, 0.8333, 0.3612], ["Ga", 0.5, 0.0, 0.3612], ["Ga", 0.6667, 0.3333, 0.3612], ["Ga", 0.8333, 0.6667, 0.3612], ["Ga", 0.8333, 0.1667, 0.3612], ["N", 0.1667, 0.6667, 0.3481], ["N", 0.3333, 1.0, 0.3481], ["N", 0.1667, 0.1667, 0.3481], ["N", 0.3333, 0.5, 0.3481], ["N", 0.5, 0.8333, 0.3481], ["N", 0.5, 0.3333, 0.3481], ["N", 0.6667, 0.6667, 0.3481], ["N", 0.8333, 1.0, 0.3481], ["N", 0.6667, 0.1667, 0.3481], ["N", 0.8333, 0.5, 0.3481], ["N", 0.0, 0.8333, 0.3481], ["N", 1.0, 0.3333, 0.3481], ["H", 0.3333, 1.0, 0.3273], ["H", 0.1667, 0.1667, 0.3273], ["H", 0.3333, 0.5, 0.3273], ["H", 0.5, 0.8333, 0.3273], ["H", 0.6667, 0.6667, 0.3273], ["H", 0.6667, 0.1667, 0.3273], ["H", 0.8333, 0.5, 0.3273], ["H", 0.0, 0.8333, 0.3273], ["H", 1.0, 0.3333, 0.3273], ["Ga", 0.9966, 0.4934, 0.9989], ["Ga", 0.1686, 0.8226, 0.9969], ["Ga", 0.9928, 0.0026, 0.0009], ["Ga", 0.1659, 0.3269, 0.002], ["Ga", 0.332, 0.656, 0.0034], ["Ga", 0.3343, 0.1582, 0.0065], ["Ga", 0.5119, 0.5013, 0.9998], ["Ga", 0.6622, 0.8244, 0.0005], ["Ga", 0.5157, 0.993, 0.9994], ["Ga", 0.6743, 0.3284, 0.0052], ["Ga", 0.845, 0.6741, 0.9966], ["Ga", 0.8291, 0.1679, 0.9978], ["N", 0.1649, 0.6587, 0.0132], ["N", 0.3387, 0.991, 0.0093], ["N", 0.1694, 0.1629, 0.0138], ["N", 0.3391, 0.4924, 0.0127], ["N", 0.4943, 0.8217, 0.0145], ["N", 0.5026, 0.3286, 0.0119], ["N", 0.6769, 0.6642, 0.013], ["N", 0.8243, 0.9977, 0.0133], ["N", 0.6646, 0.1618, 0.0156], ["N", 0.8339, 0.5028, 0.0126], ["N", 0.0095, 0.8387, 0.0114], ["N", 0.0007, 0.3296, 0.0128], ["Ga", 0.1657, 0.6654, 0.0534], ["Ga", 0.3338, 0.9959, 0.0532], ["Ga", 0.1651, 0.1659, 0.0545], ["Ga", 0.3343, 0.4992, 0.0537], ["Ga", 0.5001, 0.8323, 0.054], ["Ga", 0.5014, 0.3347, 0.0543], ["Ga", 0.6695, 0.6675, 0.053], ["Ga", 0.8314, 0.0001, 0.053], ["Ga", 0.6669, 0.165, 0.0546], ["Ga", 0.8349, 0.5026, 0.0533], ["Ga", 0.001, 0.8336, 0.0523], ["Ga", 0.9987, 0.3327, 0.053], ["N", 0.0, 0.5, 0.0662], ["N", 0.1667, 0.8333, 0.0662], ["N", 0.0, 0.0, 0.0662], ["N", 0.1667, 0.3333, 0.0662], ["N", 0.3333, 0.6667, 0.0662], ["N", 0.3333, 0.1667, 0.0662], ["N", 0.5, 0.5, 0.0662], ["N", 0.6667, 0.8333, 0.0662], ["N", 0.5, 0.0, 0.0662], ["N", 0.6667, 0.3333, 0.0662], ["N", 0.8333, 0.6667, 0.0662], ["N", 0.8333, 0.1667, 0.0662], ["Ga", 0.0, 0.5, 0.1062], ["Ga", 0.1667, 0.8333, 0.1062], ["Ga", 0.0, 0.0, 0.1062], ["Ga", 0.1667, 0.3333, 0.1062], ["Ga", 0.3333, 0.6667, 0.1062], ["Ga", 0.3333, 0.1667, 0.1062], ["Ga", 0.5, 0.5, 0.1062], ["Ga", 0.6667, 0.8333, 0.1062], ["Ga", 0.5, 0.0, 0.1062], ["Ga", 0.6667, 0.3333, 0.1062], ["Ga", 0.8333, 0.6667, 0.1062], ["Ga", 0.8333, 0.1667, 0.1062], ["N", 0.1667, 0.6667, 0.1193], ["N", 0.3333, 1.0, 0.1193], ["N", 0.1667, 0.1667, 0.1193], ["N", 0.3333, 0.5, 0.1193], ["N", 0.5, 0.8333, 0.1193], ["N", 0.5, 0.3333, 0.1193], ["N", 0.6667, 0.6667, 0.1193], ["N", 0.8333, 1.0, 0.1193], ["N", 0.6667, 0.1667, 0.1193], ["N", 0.8333, 0.5, 0.1193], ["N", 0.0, 0.8333, 0.1193], ["N", 1.0, 0.3333, 0.1193], ["Ga", 0.1667, 0.6667, 0.1593], ["Ga", 0.3333, 1.0, 0.1593], ["Ga", 0.1667, 0.1667, 0.1593], ["Ga", 0.3333, 0.5, 0.1593], ["Ga", 0.5, 0.8333, 0.1593], ["Ga", 0.5, 0.3333, 0.1593], ["Ga", 0.6667, 0.6667, 0.1593], ["Ga", 0.8333, 1.0, 0.1593], ["Ga", 0.6667, 0.1667, 0.1593], ["Ga", 0.8333, 0.5, 0.1593], ["Ga", 0.0, 0.8333, 0.1593], ["Ga", 1.0, 0.3333, 0.1593], ["N", 0.0, 0.5, 0.1724], ["N", 0.1667, 0.8333, 0.1724], ["N", 0.0, 0.0, 0.1724], ["N", 0.1667, 0.3333, 0.1724], ["N", 0.3333, 0.6667, 0.1724], ["N", 0.3333, 0.1667, 0.1724], ["N", 0.5, 0.5, 0.1724], ["N", 0.6667, 0.8333, 0.1724], ["N", 0.5, 0.0, 0.1724], ["N", 0.6667, 0.3333, 0.1724], ["N", 0.8333, 0.6667, 0.1724], ["N", 0.8333, 0.1667, 0.1724], ["Ga", 0.0, 0.5, 0.2124], ["Ga", 0.1667, 0.8333, 0.2124], ["Ga", 0.0, 0.0, 0.2124], ["Ga", 0.1667, 0.3333, 0.2124], ["Ga", 0.3333, 0.6667, 0.2124], ["Ga", 0.3333, 0.1667, 0.2124], ["Ga", 0.5, 0.5, 0.2124], ["Ga", 0.6667, 0.8333, 0.2124], ["Ga", 0.5, 0.0, 0.2124], ["Ga", 0.6667, 0.3333, 0.2124], ["Ga", 0.8333, 0.6667, 0.2124], ["Ga", 0.8333, 0.1667, 0.2124], ["N", 0.1667, 0.6667, 0.2255], ["N", 0.3333, 1.0, 0.2255], ["N", 0.1667, 0.1667, 0.2255], ["N", 0.3333, 0.5, 0.2255], ["N", 0.5, 0.8333, 0.2255], ["N", 0.5, 0.3333, 0.2255], ["N", 0.6667, 0.6667, 0.2255], ["N", 0.8333, 1.0, 0.2255], ["N", 0.6667, 0.1667, 0.2255], ["N", 0.8333, 0.5, 0.2255], ["N", 0.0, 0.8333, 0.2255], ["N", 1.0, 0.3333, 0.2255], ["H", 0.3333, 1.0, 0.2463], ["H", 0.1667, 0.1667, 0.2463], ["H", 0.3333, 0.5, 0.2463], ["H", 0.5, 0.8333, 0.2463], ["H", 0.6667, 0.6667, 0.2463], ["H", 0.6667, 0.1667, 0.2463], ["H", 0.8333, 0.5, 0.2463], ["H", 0.0, 0.8333, 0.2463], ["H", 1.0, 0.3333, 0.2463], ["N", 0.4232, 0.2768, 0.9312], ["B", 0.4453, 0.2197, 0.838], ["B", 0.688, 0.4934, 0.7799], ["N", 0.2939, 0.4063, 0.6195], ["B", 0.5794, 0.9511, 0.6227], ["B", 0.0336, 0.2425, 0.7201], ["B", 0.2886, 0.1844, 0.9285], ["Al", 0.0231, 0.5203, 0.7177], ["N", 0.7337, 0.7518, 0.6312], ["N", 0.4, 0.4043, 0.7374], ["B", 0.5565, 0.6635, 0.863], ["N", 0.6635, 0.7784, 0.8023], ["N", 0.1437, 0.2007, 0.727], ["N", 0.2903, 0.7784, 0.6544], ["B", 0.2165, 0.4495, 0.9552], ["B", 0.7551, 0.8919, 0.6273], ["B", 0.3401, 0.56, 0.6247], ["B", 0.7872, 0.8127, 0.7055], ["B", 0.2617, 0.0, 0.8642], ["N", 0.3571, 0.173, 0.8137], ["N", 0.4022, 0.1165, 0.8598], ["B", 0.9952, 0.7936, 0.6924], ["N", 0.5501, 0.501, 0.6143], ["N", 0.8807, 0.0187, 0.6348], ["N", 0.8626, 0.5261, 0.8288], ["B", 0.2252, 0.676, 0.9548], ["N", 0.0435, 0.373, 0.7266], ["B", 0.1285, 0.8781, 0.625], ["B", 0.8615, 0.7477, 0.6254], ["N", 0.8054, 0.3733, 0.921], ["N", 0.7931, 0.4909, 0.8778], ["Al", 0.4523, 0.7648, 0.6627], ["B", 0.0476, 0.3821, 0.7923], ["B", 0.8834, 0.5838, 0.8565], ["N", 0.5554, 0.1575, 0.6588], ["N", 0.0093, 0.7704, 0.8096], ["N", 0.3872, 0.2349, 0.614], ["B", 0.78, 0.0423, 0.6995], ["B", 0.8988, 0.4312, 0.8205], ["N", 0.6982, 0.3724, 0.6103], ["B", 0.6707, 0.4809, 0.6235], ["N", 0.5045, 0.016, 0.6104], ["B", 0.5893, 0.7584, 0.7035], ["B", 0.9247, 0.8178, 0.7443], ["N", 0.1879, 0.6527, 0.7003], ["B", 0.3428, 0.8278, 0.7924], ["N", 0.4641, 0.6853, 0.88], ["B", 0.1625, 0.4489, 0.746], ["N", 0.4648, 0.8431, 0.7992], ["N", 0.9022, 0.9814, 0.8503], ["B", 0.1575, 0.9587, 0.6674], ["B", 0.1618, 0.3753, 0.8604], ["B", 0.3082, 0.1378, 0.7837], ["N", 0.5424, 0.5838, 0.8387], ["B", 0.4862, 0.3953, 0.9448], ["N", 0.1427, 0.416, 0.7739], ["N", 0.0581, 0.0021, 0.6702], ["N", 0.1798, 0.0047, 0.789], ["B", 0.2273, 0.0389, 0.8167], ["N", 0.2296, 0.924, 0.8893], ["B", 0.414, 0.5409, 0.7421], ["N", 0.6629, 0.1144, 0.922], ["N", 0.9629, 0.5013, 0.9611], ["N", 0.8656, 0.807, 0.9149], ["N", 0.545, 0.5122, 0.9601], ["N", 0.4771, 0.9817, 0.8884], ["B", 0.6063, 0.6391, 0.8117], ["N", 0.6294, 0.4133, 0.7552], ["N", 0.9671, 0.4756, 0.6115], ["N", 0.9356, 0.8508, 0.7139], ["N", 0.0186, 0.7798, 0.7565], ["N", 0.1657, 0.7543, 0.9576], ["B", 0.688, 0.1184, 0.9509], ["N", 0.7048, 0.1473, 0.744], ["B", 0.5847, 0.6358, 0.6296], ["B", 0.6108, 0.0696, 0.6706], ["B", 0.782, 0.578, 0.6691], ["N", 0.9226, 0.1248, 0.7056], ["N", 0.9458, 0.3546, 0.8104], ["B", 0.0062, 0.6419, 0.9502], ["B", 0.3094, 0.6348, 0.8789], ["N", 0.4496, 0.7263, 0.6984], ["B", 0.0139, 0.0147, 0.6413], ["B", 0.6614, 0.3652, 0.8684], ["B", 0.746, 0.8512, 0.7784], ["Al", 0.034, 0.0488, 0.7049], ["N", 0.7233, 0.8918, 0.6964], ["B", 0.2373, 0.7257, 0.6256], ["B", 0.3106, 0.6436, 0.7109], ["N", 0.2924, 0.5546, 0.7337], ["N", 0.8093, 0.2015, 0.6153], ["N", 0.7959, 0.8022, 0.7557], ["B", 0.8472, 0.4881, 0.6125], ["B", 0.7291, 0.4205, 0.7343], ["B", 0.5949, 0.8636, 0.7967], ["N", 0.1662, 0.7881, 0.6115], ["B", 0.5282, 0.7368, 0.9068], ["B", 0.895, 0.7109, 0.9291], ["N", 0.8233, 0.6093, 0.6135], ["B", 0.8087, 0.8659, 0.8607], ["N", 0.6095, 0.7669, 0.9638], ["B", 0.8584, 0.3739, 0.9491], ["N", 0.6311, 0.2411, 0.8834], ["N", 0.029, 0.2852, 0.6281], ["N", 0.9934, 0.721, 0.8599], ["B", 0.0972, 0.1662, 0.9517], ["B", 0.6602, 0.6996, 0.7418], ["N", 0.2196, 0.5007, 0.8689], ["B", 0.6897, 0.1908, 0.7178], ["N", 0.9189, 0.7194, 0.9582], ["N", 0.6652, 0.6802, 0.7115], ["N", 0.4689, 0.6421, 0.6394], ["Al", 0.6175, 0.3179, 0.6783], ["N", 0.533, 0.6484, 0.754], ["B", 0.7282, 0.7398, 0.9028], ["B", 0.5853, 0.8691, 0.9509], ["B", 0.5607, 0.9822, 0.9102], ["B", 0.4083, 0.3754, 0.6172], ["B", 0.1568, 0.2839, 0.6265], ["Al", 0.978, 0.9333, 0.94], ["N", 0.1425, 0.1478, 0.6292], ["B", 0.9436, 0.3414, 0.6187], ["B", 0.5037, 0.1135, 0.8773], ["N", 0.607, 0.991, 0.9664], ["N", 0.167, 0.3154, 0.9597], ["N", 0.9618, 0.6335, 0.9175], ["N", 0.1709, 0.9567, 0.8407], ["B", 0.5731, 0.4727, 0.8305], ["B", 0.2627, 0.1342, 0.6283], ["B", 0.5908, 0.6512, 0.948], ["B", 0.9195, 0.6284, 0.7569], ["N", 0.6722, 0.4692, 0.6561], ["N", 0.7918, 0.2434, 0.9643], ["N", 0.5432, 0.8542, 0.9225], ["B", 0.1072, 0.8449, 0.7833], ["N", 0.9779, 0.0559, 0.9646], ["N", 0.0985, 0.2424, 0.8522], ["N", 0.26, 0.7238, 0.8895], ["N", 0.7073, 0.751, 0.8736], ["N", 0.6541, 0.8976, 0.6094], ["N", 0.2461, 0.0028, 0.6412], ["N", 0.6794, 0.3158, 0.7118], ["N", 0.6865, 0.1006, 0.6949], ["N", 0.6102, 0.514, 0.802], ["N", 0.5725, 0.9487, 0.6528], ["B", 0.0024, 0.1139, 0.8512], ["N", 0.2239, 0.8148, 0.785], ["Al", 0.0982, 0.7394, 0.8899], ["N", 0.2782, 0.5899, 0.9572], ["N", 0.57, 0.3568, 0.8455], ["B", 0.8987, 0.1505, 0.6283], ["Al", 0.6366, 0.1959, 0.6234], ["B", 0.8514, 0.4968, 0.9051], ["N", 0.8996, 0.6748, 0.678], ["B", 0.7121, 0.0603, 0.7602], ["N", 0.5999, 0.6637, 0.9183], ["B", 0.476, 0.3488, 0.7518], ["N", 0.8772, 0.5294, 0.7342], ["B", 0.0563, 0.8153, 0.8371], ["B", 0.2759, 0.2632, 0.74], ["N", 0.15, 0.1071, 0.9304], ["N", 0.9971, 0.8762, 0.6252], ["B", 0.7024, 0.2433, 0.9083], ["B", 0.3297, 0.8739, 0.8896], ["Al", 0.4023, 0.979, 0.6435], ["N", 0.1465, 0.8492, 0.6848], ["N", 0.3545, 0.2134, 0.7587], ["B", 0.2049, 0.7567, 0.6804], ["N", 0.8376, 0.5719, 0.7812], ["N", 0.7142, 0.966, 0.7781], ["B", 0.9039, 0.6321, 0.8065], ["N", 0.2742, 0.6313, 0.6123]]}, "structure_after_r2scan": {"lattice_angstrom": [[9.567, 5.524, 0.0], [-9.567, 5.524, 0.0], [0.0, 0.0, 48.915]], "sites_fractional": [["Ga", 0.0036, 0.5045, 0.5732], ["Ga", 0.1633, 0.8269, 0.5741], ["Ga", 0.9991, 0.0015, 0.5742], ["Ga", 0.1713, 0.3377, 0.5718], ["Ga", 0.3236, 0.6648, 0.5749], ["Ga", 0.3415, 0.1765, 0.5753], ["Ga", 0.51, 0.5086, 0.573], ["Ga", 0.6587, 0.844, 0.5742], ["Ga", 0.4915, 0.9998, 0.5728], ["Ga", 0.6684, 0.3401, 0.571], ["Ga", 0.8319, 0.6654, 0.5733], ["Ga", 0.8251, 0.168, 0.5749], ["N", 0.1643, 0.6657, 0.559], ["N", 0.3263, 0.0032, 0.5613], ["N", 0.1698, 0.1692, 0.5618], ["N", 0.3389, 0.5049, 0.5612], ["N", 0.4889, 0.8316, 0.5601], ["N", 0.5024, 0.34, 0.5596], ["N", 0.6706, 0.6786, 0.5616], ["N", 0.8335, 0.0061, 0.5614], ["N", 0.6629, 0.1687, 0.5601], ["N", 0.8364, 0.5042, 0.5588], ["N", 0.9985, 0.8335, 0.5615], ["N", 0.0002, 0.3333, 0.5617], ["Ga", 0.1667, 0.6667, 0.5199], ["Ga", 0.3321, 0.0005, 0.5209], ["Ga", 0.1675, 0.1665, 0.5207], ["Ga", 0.3347, 0.5018, 0.5205], ["Ga", 0.4981, 0.8327, 0.5205], ["Ga", 0.4997, 0.3336, 0.5199], ["Ga", 0.6676, 0.6688, 0.5207], ["Ga", 0.8334, 0.001, 0.5208], ["Ga", 0.6663, 0.1665, 0.5202], ["Ga", 0.8343, 0.5009, 0.5196], ["Ga", 0.0001, 0.8331, 0.5208], ["Ga", 0.9993, 0.333, 0.5207], ["N", 0.0, 0.5, 0.5074], ["N", 0.1667, 0.8333, 0.5074], ["N", 0.0, 0.0, 0.5074], ["N", 0.1667, 0.3333, 0.5074], ["N", 0.3333, 0.6667, 0.5074], ["N", 0.3333, 0.1667, 0.5074], ["N", 0.5, 0.5, 0.5074], ["N", 0.6667, 0.8333, 0.5074], ["N", 0.5, 0.0, 0.5074], ["N", 0.6667, 0.3333, 0.5074], ["N", 0.8333, 0.6667, 0.5074], ["N", 0.8333, 0.1667, 0.5074], ["Ga", 0.0, 0.5, 0.4674], ["Ga", 0.1667, 0.8333, 0.4674], ["Ga", 0.0, 0.0, 0.4674], ["Ga", 0.1667, 0.3333, 0.4674], ["Ga", 0.3333, 0.6667, 0.4674], ["Ga", 0.3333, 0.1667, 0.4674], ["Ga", 0.5, 0.5, 0.4674], ["Ga", 0.6667, 0.8333, 0.4674], ["Ga", 0.5, 0.0, 0.4674], ["Ga", 0.6667, 0.3333, 0.4674], ["Ga", 0.8333, 0.6667, 0.4674], ["Ga", 0.8333, 0.1667, 0.4674], ["N", 0.1667, 0.6667, 0.4543], ["N", 0.3333, 1.0, 0.4543], ["N", 0.1667, 0.1667, 0.4543], ["N", 0.3333, 0.5, 0.4543], ["N", 0.5, 0.8333, 0.4543], ["N", 0.5, 0.3333, 0.4543], ["N", 0.6667, 0.6667, 0.4543], ["N", 0.8333, 1.0, 0.4543], ["N", 0.6667, 0.1667, 0.4543], ["N", 0.8333, 0.5, 0.4543], ["N", 0.0, 0.8333, 0.4543], ["N", 1.0, 0.3333, 0.4543], ["Ga", 0.1667, 0.6667, 0.4143], ["Ga", 0.3333, 1.0, 0.4143], ["Ga", 0.1667, 0.1667, 0.4143], ["Ga", 0.3333, 0.5, 0.4143], ["Ga", 0.5, 0.8333, 0.4143], ["Ga", 0.5, 0.3333, 0.4143], ["Ga", 0.6667, 0.6667, 0.4143], ["Ga", 0.8333, 1.0, 0.4143], ["Ga", 0.6667, 0.1667, 0.4143], ["Ga", 0.8333, 0.5, 0.4143], ["Ga", 0.0, 0.8333, 0.4143], ["Ga", 1.0, 0.3333, 0.4143], ["N", 0.0, 0.5, 0.4012], ["N", 0.1667, 0.8333, 0.4012], ["N", 0.0, 0.0, 0.4012], ["N", 0.1667, 0.3333, 0.4012], ["N", 0.3333, 0.6667, 0.4012], ["N", 0.3333, 0.1667, 0.4012], ["N", 0.5, 0.5, 0.4012], ["N", 0.6667, 0.8333, 0.4012], ["N", 0.5, 0.0, 0.4012], ["N", 0.6667, 0.3333, 0.4012], ["N", 0.8333, 0.6667, 0.4012], ["N", 0.8333, 0.1667, 0.4012], ["Ga", 0.0, 0.5, 0.3612], ["Ga", 0.1667, 0.8333, 0.3612], ["Ga", 0.0, 0.0, 0.3612], ["Ga", 0.1667, 0.3333, 0.3612], ["Ga", 0.3333, 0.6667, 0.3612], ["Ga", 0.3333, 0.1667, 0.3612], ["Ga", 0.5, 0.5, 0.3612], ["Ga", 0.6667, 0.8333, 0.3612], ["Ga", 0.5, 0.0, 0.3612], ["Ga", 0.6667, 0.3333, 0.3612], ["Ga", 0.8333, 0.6667, 0.3612], ["Ga", 0.8333, 0.1667, 0.3612], ["N", 0.1667, 0.6667, 0.3481], ["N", 0.3333, 1.0, 0.3481], ["N", 0.1667, 0.1667, 0.3481], ["N", 0.3333, 0.5, 0.3481], ["N", 0.5, 0.8333, 0.3481], ["N", 0.5, 0.3333, 0.3481], ["N", 0.6667, 0.6667, 0.3481], ["N", 0.8333, 1.0, 0.3481], ["N", 0.6667, 0.1667, 0.3481], ["N", 0.8333, 0.5, 0.3481], ["N", 0.0, 0.8333, 0.3481], ["N", 1.0, 0.3333, 0.3481], ["H", 0.3333, 1.0, 0.3273], ["H", 0.1667, 0.1667, 0.3273], ["H", 0.3333, 0.5, 0.3273], ["H", 0.5, 0.8333, 0.3273], ["H", 0.6667, 0.6667, 0.3273], ["H", 0.6667, 0.1667, 0.3273], ["H", 0.8333, 0.5, 0.3273], ["H", 0.0, 0.8333, 0.3273], ["H", 1.0, 0.3333, 0.3273], ["Ga", 0.9955, 0.4962, 0.999], ["Ga", 0.1649, 0.825, 0.9973], ["Ga", 0.0015, 0.0041, 0.997], ["Ga", 0.1643, 0.3265, 0.0017], ["Ga", 0.3307, 0.6575, 0.0025], ["Ga", 0.3349, 0.162, 0.9994], ["Ga", 0.5092, 0.4998, 0.9988], ["Ga", 0.6631, 0.8269, 0.001], ["Ga", 0.5089, 0.9931, 0.0017], ["Ga", 0.6767, 0.3242, 0.0009], ["Ga", 0.8387, 0.6706, 0.9978], ["Ga", 0.8205, 0.1685, 0.9997], ["N", 0.1643, 0.6603, 0.0133], ["N", 0.3347, 0.9919, 0.0107], ["N", 0.1691, 0.1641, 0.0134], ["N", 0.3368, 0.4934, 0.0125], ["N", 0.4937, 0.8216, 0.015], ["N", 0.5063, 0.3304, 0.011], ["N", 0.6722, 0.6642, 0.0133], ["N", 0.832, 0.0015, 0.0113], ["N", 0.6605, 0.16, 0.0174], ["N", 0.8322, 0.5004, 0.0131], ["N", 0.006, 0.8386, 0.0116], ["N", 0.9977, 0.33, 0.0126], ["Ga", 0.1658, 0.6661, 0.0531], ["Ga", 0.3331, 0.9982, 0.0522], ["Ga", 0.1664, 0.1655, 0.0532], ["Ga", 0.3344, 0.4993, 0.0532], ["Ga", 0.4993, 0.8323, 0.0541], ["Ga", 0.5013, 0.3331, 0.0524], ["Ga", 0.6682, 0.6662, 0.0528], ["Ga", 0.8338, 0.001, 0.052], ["Ga", 0.6663, 0.1663, 0.0552], ["Ga", 0.8331, 0.5008, 0.0527], ["Ga", 0.001, 0.8345, 0.0519], ["Ga", 0.9989, 0.3331, 0.0528], ["N", 0.0, 0.5, 0.0662], ["N", 0.1667, 0.8333, 0.0662], ["N", 0.0, 0.0, 0.0662], ["N", 0.1667, 0.3333, 0.0662], ["N", 0.3333, 0.6667, 0.0662], ["N", 0.3333, 0.1667, 0.0662], ["N", 0.5, 0.5, 0.0662], ["N", 0.6667, 0.8333, 0.0662], ["N", 0.5, 0.0, 0.0662], ["N", 0.6667, 0.3333, 0.0662], ["N", 0.8333, 0.6667, 0.0662], ["N", 0.8333, 0.1667, 0.0662], ["Ga", 0.0, 0.5, 0.1062], ["Ga", 0.1667, 0.8333, 0.1062], ["Ga", 0.0, 0.0, 0.1062], ["Ga", 0.1667, 0.3333, 0.1062], ["Ga", 0.3333, 0.6667, 0.1062], ["Ga", 0.3333, 0.1667, 0.1062], ["Ga", 0.5, 0.5, 0.1062], ["Ga", 0.6667, 0.8333, 0.1062], ["Ga", 0.5, 0.0, 0.1062], ["Ga", 0.6667, 0.3333, 0.1062], ["Ga", 0.8333, 0.6667, 0.1062], ["Ga", 0.8333, 0.1667, 0.1062], ["N", 0.1667, 0.6667, 0.1193], ["N", 0.3333, 1.0, 0.1193], ["N", 0.1667, 0.1667, 0.1193], ["N", 0.3333, 0.5, 0.1193], ["N", 0.5, 0.8333, 0.1193], ["N", 0.5, 0.3333, 0.1193], ["N", 0.6667, 0.6667, 0.1193], ["N", 0.8333, 1.0, 0.1193], ["N", 0.6667, 0.1667, 0.1193], ["N", 0.8333, 0.5, 0.1193], ["N", 0.0, 0.8333, 0.1193], ["N", 1.0, 0.3333, 0.1193], ["Ga", 0.1667, 0.6667, 0.1593], ["Ga", 0.3333, 1.0, 0.1593], ["Ga", 0.1667, 0.1667, 0.1593], ["Ga", 0.3333, 0.5, 0.1593], ["Ga", 0.5, 0.8333, 0.1593], ["Ga", 0.5, 0.3333, 0.1593], ["Ga", 0.6667, 0.6667, 0.1593], ["Ga", 0.8333, 1.0, 0.1593], ["Ga", 0.6667, 0.1667, 0.1593], ["Ga", 0.8333, 0.5, 0.1593], ["Ga", 0.0, 0.8333, 0.1593], ["Ga", 1.0, 0.3333, 0.1593], ["N", 0.0, 0.5, 0.1724], ["N", 0.1667, 0.8333, 0.1724], ["N", 0.0, 0.0, 0.1724], ["N", 0.1667, 0.3333, 0.1724], ["N", 0.3333, 0.6667, 0.1724], ["N", 0.3333, 0.1667, 0.1724], ["N", 0.5, 0.5, 0.1724], ["N", 0.6667, 0.8333, 0.1724], ["N", 0.5, 0.0, 0.1724], ["N", 0.6667, 0.3333, 0.1724], ["N", 0.8333, 0.6667, 0.1724], ["N", 0.8333, 0.1667, 0.1724], ["Ga", 0.0, 0.5, 0.2124], ["Ga", 0.1667, 0.8333, 0.2124], ["Ga", 0.0, 0.0, 0.2124], ["Ga", 0.1667, 0.3333, 0.2124], ["Ga", 0.3333, 0.6667, 0.2124], ["Ga", 0.3333, 0.1667, 0.2124], ["Ga", 0.5, 0.5, 0.2124], ["Ga", 0.6667, 0.8333, 0.2124], ["Ga", 0.5, 0.0, 0.2124], ["Ga", 0.6667, 0.3333, 0.2124], ["Ga", 0.8333, 0.6667, 0.2124], ["Ga", 0.8333, 0.1667, 0.2124], ["N", 0.1667, 0.6667, 0.2255], ["N", 0.3333, 1.0, 0.2255], ["N", 0.1667, 0.1667, 0.2255], ["N", 0.3333, 0.5, 0.2255], ["N", 0.5, 0.8333, 0.2255], ["N", 0.5, 0.3333, 0.2255], ["N", 0.6667, 0.6667, 0.2255], ["N", 0.8333, 1.0, 0.2255], ["N", 0.6667, 0.1667, 0.2255], ["N", 0.8333, 0.5, 0.2255], ["N", 0.0, 0.8333, 0.2255], ["N", 1.0, 0.3333, 0.2255], ["H", 0.3333, 1.0, 0.2463], ["H", 0.1667, 0.1667, 0.2463], ["H", 0.3333, 0.5, 0.2463], ["H", 0.5, 0.8333, 0.2463], ["H", 0.6667, 0.6667, 0.2463], ["H", 0.6667, 0.1667, 0.2463], ["H", 0.8333, 0.5, 0.2463], ["H", 0.0, 0.8333, 0.2463], ["H", 1.0, 0.3333, 0.2463], ["N", 0.4109, 0.34, 0.9198], ["B", 0.4255, 0.2271, 0.8417], ["B", 0.6723, 0.4958, 0.7818], ["N", 0.2848, 0.4052, 0.621], ["B", 0.5723, 0.9498, 0.6238], ["B", 0.0195, 0.2422, 0.7218], ["B", 0.2766, 0.2556, 0.9151], ["Al", 0.004, 0.5171, 0.7184], ["N", 0.7244, 0.7493, 0.6331], ["N", 0.3768, 0.4105, 0.7444], ["B", 0.551, 0.6831, 0.8642], ["N", 0.6548, 0.7856, 0.8044], ["N", 0.1291, 0.1989, 0.7297], ["N", 0.2817, 0.7779, 0.6556], ["B", 0.2124, 0.4649, 0.9556], ["B", 0.7463, 0.8897, 0.6291], ["B", 0.3323, 0.559, 0.6261], ["B", 0.7742, 0.8096, 0.7074], ["B", 0.2378, 0.0068, 0.8678], ["N", 0.3463, 0.1699, 0.8162], ["N", 0.3748, 0.13, 0.8648], ["B", 0.9814, 0.785, 0.695], ["N", 0.5404, 0.4997, 0.6148], ["N", 0.8718, 0.0172, 0.6365], ["N", 0.8428, 0.5248, 0.831], ["B", 0.213, 0.6871, 0.9539], ["N", 0.0296, 0.3732, 0.7275], ["B", 0.1188, 0.8759, 0.6265], ["B", 0.8519, 0.7457, 0.6268], ["N", 0.7826, 0.3865, 0.9236], ["N", 0.7732, 0.5011, 0.88], ["Al", 0.4435, 0.7638, 0.665], ["B", 0.0198, 0.3773, 0.7933], ["B", 0.8666, 0.5861, 0.8582], ["N", 0.5471, 0.1569, 0.6597], ["N", 0.9992, 0.7669, 0.8112], ["N", 0.3771, 0.2334, 0.6147], ["B", 0.7669, 0.0389, 0.7011], ["B", 0.8723, 0.4258, 0.8219], ["N", 0.69, 0.3705, 0.611], ["B", 0.6614, 0.4792, 0.6243], ["N", 0.4979, 0.0155, 0.6113], ["B", 0.5764, 0.7565, 0.7059], ["B", 0.9122, 0.8166, 0.746], ["N", 0.1716, 0.6484, 0.7011], ["B", 0.3461, 0.8507, 0.795], ["N", 0.4593, 0.7076, 0.8815], ["B", 0.1436, 0.4507, 0.7479], ["N", 0.4631, 0.8621, 0.8039], ["N", 0.9092, 0.015, 0.8556], ["B", 0.1455, 0.9577, 0.6691], ["B", 0.169, 0.403, 0.8603], ["B", 0.3027, 0.139, 0.7858], ["N", 0.5316, 0.5951, 0.841], ["B", 0.4782, 0.4338, 0.9388], ["N", 0.1191, 0.4145, 0.7757], ["N", 0.0526, 0.0083, 0.672], ["N", 0.18, 0.9973, 0.7908], ["B", 0.223, 0.0341, 0.8194], ["N", 0.2005, 0.932, 0.8939], ["B", 0.3959, 0.5505, 0.7466], ["N", 0.6463, 0.1293, 0.9249], ["N", 0.9636, 0.5005, 0.9609], ["N", 0.8648, 0.8212, 0.9164], ["N", 0.5378, 0.5276, 0.9593], ["N", 0.4523, 0.9976, 0.8936], ["B", 0.5945, 0.645, 0.8137], ["N", 0.6126, 0.4166, 0.757], ["N", 0.9586, 0.4735, 0.6119], ["N", 0.9224, 0.8462, 0.7154], ["N", 0.0068, 0.7767, 0.7583], ["N", 0.1505, 0.7609, 0.9586], ["B", 0.6664, 0.1324, 0.9536], ["N", 0.6929, 0.153, 0.7459], ["B", 0.5748, 0.6337, 0.6311], ["B", 0.6021, 0.0684, 0.6719], ["B", 0.7707, 0.5745, 0.6701], ["N", 0.909, 0.1219, 0.7075], ["N", 0.917, 0.347, 0.8118], ["B", 0.9867, 0.6373, 0.9507], ["B", 0.3042, 0.6563, 0.8816], ["N", 0.436, 0.7251, 0.7007], ["B", 0.0065, 0.016, 0.6433], ["B", 0.6405, 0.376, 0.8711], ["B", 0.7352, 0.8549, 0.7798], ["Al", 0.0222, 0.0477, 0.707], ["N", 0.7104, 0.8886, 0.6978], ["B", 0.2313, 0.7266, 0.6266], ["B", 0.2954, 0.6424, 0.713], ["N", 0.2751, 0.5627, 0.7372], ["N", 0.8027, 0.2005, 0.6162], ["N", 0.7855, 0.8051, 0.7578], ["B", 0.8389, 0.4865, 0.6132], ["B", 0.7105, 0.4185, 0.7363], ["B", 0.5917, 0.8739, 0.7985], ["N", 0.1585, 0.7882, 0.6124], ["B", 0.5257, 0.7572, 0.9078], ["B", 0.8843, 0.7218, 0.9327], ["N", 0.8145, 0.6075, 0.6143], ["B", 0.8077, 0.8938, 0.862], ["N", 0.6117, 0.784, 0.9645], ["B", 0.8407, 0.3853, 0.9505], ["N", 0.6084, 0.2531, 0.8867], ["N", 0.0206, 0.2851, 0.6303], ["N", 0.9798, 0.7217, 0.8617], ["B", 0.1108, 0.191, 0.948], ["B", 0.6468, 0.7015, 0.7442], ["N", 0.2127, 0.5244, 0.8707], ["B", 0.6753, 0.1901, 0.7194], ["N", 0.8855, 0.6893, 0.9603], ["N", 0.6515, 0.6787, 0.7143], ["N", 0.4593, 0.6389, 0.6415], ["Al", 0.6061, 0.3165, 0.6795], ["N", 0.5205, 0.6615, 0.7561], ["B", 0.729, 0.76, 0.9032], ["B", 0.5851, 0.885, 0.9522], ["B", 0.5445, 0.9959, 0.9132], ["B", 0.3988, 0.3742, 0.618], ["B", 0.1478, 0.2825, 0.6278], ["Al", 0.0185, 0.9854, 0.9246], ["N", 0.1335, 0.1468, 0.6302], ["B", 0.9371, 0.3405, 0.6196], ["B", 0.4782, 0.1284, 0.882], ["N", 0.6035, 0.0034, 0.9685], ["N", 0.1646, 0.33, 0.9605], ["N", 0.9494, 0.6413, 0.9191], ["N", 0.1586, 0.9545, 0.843], ["B", 0.5573, 0.4808, 0.8325], ["B", 0.2525, 0.1321, 0.6294], ["B", 0.5922, 0.6703, 0.9482], ["B", 0.9028, 0.6241, 0.7587], ["N", 0.6613, 0.4669, 0.6565], ["N", 0.759, 0.2631, 0.9682], ["N", 0.5374, 0.8707, 0.9242], ["B", 0.0891, 0.8371, 0.7853], ["N", 0.034, 0.0557, 0.9596], ["N", 0.1172, 0.2715, 0.8513], ["N", 0.2494, 0.7388, 0.8946], ["N", 0.7048, 0.7766, 0.8742], ["N", 0.6472, 0.8959, 0.6106], ["N", 0.2364, 0.0013, 0.6424], ["N", 0.6617, 0.3139, 0.7134], ["N", 0.674, 0.0988, 0.6966], ["N", 0.5937, 0.518, 0.8039], ["N", 0.564, 0.9466, 0.654], ["B", 0.0123, 0.1456, 0.8526], ["N", 0.2254, 0.8361, 0.7866], ["Al", 0.0817, 0.742, 0.8918], ["N", 0.2713, 0.6047, 0.9588], ["N", 0.549, 0.3645, 0.8483], ["B", 0.8905, 0.1488, 0.6299], ["Al", 0.6298, 0.1945, 0.6246], ["B", 0.833, 0.509, 0.9071], ["N", 0.8878, 0.6648, 0.6804], ["B", 0.7021, 0.0656, 0.7618], ["N", 0.6008, 0.6854, 0.9187], ["B", 0.4599, 0.3543, 0.7552], ["N", 0.8597, 0.5272, 0.7361], ["B", 0.0449, 0.8121, 0.8386], ["B", 0.2587, 0.266, 0.7437], ["N", 0.138, 0.176, 0.9178], ["N", 0.9877, 0.8736, 0.6269], ["B", 0.6807, 0.2571, 0.9112], ["B", 0.3086, 0.8882, 0.8952], ["Al", 0.3934, 0.9781, 0.6447], ["N", 0.1312, 0.8446, 0.6858], ["N", 0.3427, 0.2137, 0.7612], ["B", 0.1908, 0.7528, 0.6815], ["N", 0.822, 0.5694, 0.7833], ["N", 0.7072, 0.9733, 0.7799], ["B", 0.8896, 0.6293, 0.8083], ["N", 0.2696, 0.6325, 0.613]]}, "definitions": "The barrier for holes is the channel's valence edge less the insulator's, and that for electrons is the insulator's conduction edge less the channel's. By our own rule, the glass's valence edge passes over one filled level for every 20 anions, which in oxides usually puts it 0.2 to 0.7 eV under the highest, and with nitrogen can put it further. Its conduction edge passes over up to as many empty levels that are spread over fewer than ten atoms.", "notes_on_the_results": {"why_null": "Most of this design's stacks have no gap, so charge can cross their interfaces and pin the line-up. The mean barriers are left null, as are those of each stack with no gap."}, "run_times": ["r²SCAN and HSE06 on the channel's crystal (4 atoms): 11 s on 16 vCPUs (Intel Xeon).", "melt, quench and vibrations of the glass with PET-MAD, 6 runs (154 atoms): 3,188 to 6,088 s each on 4 vCPUs (AMD EPYC).", "r²SCAN relaxation of the glass in the DFT code, 5 runs (154 atoms): 129 to 346 s each on 16 vCPUs (AMD EPYC, Intel Xeon).", "levels of the glass in the DFT code, once with HSE06 and twice with dielectric-dependent PBE0, 5 runs (154 atoms): 174 to 491 s each on 16 vCPUs (AMD EPYC, Intel Xeon).", "r²SCAN relaxation of the glass in the DFT code, with no result: 272 s on 16 vCPUs (AMD EPYC).", "melt and quench of the insulator on the channel with PET-MAD, 10 runs (340 atoms): 1,468 to 4,563 s each on 16 vCPUs (AMD EPYC, Intel Xeon).", "r²SCAN relaxation of the stack in the DFT code, 10 runs (430 atoms): 308 to 1,244 s each on 16 vCPUs (AMD EPYC, Intel Xeon)."]}